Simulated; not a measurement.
{"formula": "RbNa2MnBr6", "space_group": "P1", "property": "refractive index and optical absorption", "method": {"name": "r²SCAN+U+rVV10 by independent particles, moved to HSE06's gap, without excitons, local fields, phonons or spin–orbit coupling", "program": "dft", "known_error": "We have no test on magnets, and in our tests on 54 other crystals with direct gaps over 1.2 eV, it missed the refractive index measured below the gap by 3% on average."}, "notes": ["HSE06 can hold up moments and open a false gap in a compound that is really a metal, as many with one d electron or a mixed valence are.", "The onsets share the error of HSE06's gap. We have no test on such magnets, and in our tests on 44 magnetic insulators of 3d metals HSE06 missed the measured gap by 0.7 eV on average.", "Coordinates of k are in the reciprocal axes of the conventional cell.", "The remaining notes are on the crystal's structure and ground state.", "In our tests on five chlorides and bromides, the gap in r²SCAN with a U was up to 1.5 eV too narrow.", "r²SCAN+U+rVV10 can choose the wrong magnetic order, or give one to a crystal that really has none."], "caution": "Some of these results are doubtful; see the notes after them.", "values": {"refractive_index_at_long_wavelengths": 2.02, "electronic_permittivity": 4.09, "refractive_index_at_589_nm": 1.25, "refractive_index_at_589_nm_by_polarisation": {"at 33° from b": 1.04, "at 43° from c": 1.31, "at 50° from a": 1.56}, "birefringence_at_long_wavelengths": 0.348, "birefringence_at_589_nm": 0.528, "abbe_number": null, "onset_of_direct_absorption_at_1_per_μm_eV": 1.16, "onset_above_band_gap_eV": 0.11, "onset_of_direct_absorption_at_10_per_μm_eV": 1.8, "direct_absorption_at_589_nm_per_μm": 16, "efficiency_of_an_ideal_solar_cell_0.5_μm_thick_by_direct_absorption_percent": 28.6}, "structure": {"cell": {"a": 6.995, "b": 7.196, "c": 7.202, "alpha": 68.04, "beta": 68.03, "gamma": 74.34}, "sites": [["Rb", "1a", 0, 0, 0], ["Na", "1a", 0.2596, 0.1997, 0.3168], ["Na", "1a", 0.6445, 0.6721, 0.9161], ["Mn", "1a", 0.1907, 0.6141, 0.6024], ["Br", "1a", 0.0449, 0.5047, 1.0054], ["Br", "1a", 0.4216, 0.8146, 0.6077], ["Br", "1a", 0.4881, 0.4426, 0.3699], ["Br", "1a", 0.5001, 0.0533, 0.9818], ["Br", "1a", 0.9414, 0.9381, 0.5112], ["Br", "1a", 0.9458, 0.4293, 0.5948]], "relaxed_in": "r²SCAN+U+rVV10 (U = 1.7 eV on Mn)", "starting_structure": "a calculated one from the Alexandria database"}, "ground_state": {"method": "r²SCAN+U+rVV10", "program": "dft", "energy_above_hull_meV_per_atom": 99, "magnetic_order": "ferromagnetic"}, "notes_on_the_results": {"notes": ["Every transition is moved up by 0.70 eV, which makes the least direct gap 1.09 eV, as in HSE06. The band gap in HSE06 is 1.05 eV, and without phonons nothing is absorbed between the two.", "The transition across r²SCAN+U+rVV10's least direct gap, at the zone-boundary point k = (0.5, 0.5, 0.5), is weak: its Kane energy 2|p|²/m is 0.05 eV, as a mean over polarisations. No transition at that point up to 3.0 eV higher has a mean Kane energy of 1 eV.", "Some polarisation reaches 1 per μm at 1.10 eV, and at 1.38 eV all of them do, a spread of 0.28 eV. The first polarisation lies at 57° from c and the last at 39° from c, 47° apart.", "Up to 8 eV, the mean ε₂, smoothed by 0.1 eV, has peaks of 4.1 at 1.9 eV, 1.3 at 4.0 eV and 1.6 at 5.5 eV.", "Light of 589 nm lies above the direct gap, so the index there is the real part of a complex one, which we haven't tested and which can change fast with the wavelength. The mean index doesn't rise from 656 nm to 486, where it is 2.32 and 1.53, so it has no Abbe number.", "Sunlight (AM1.5G) offers 45.7 mA/cm² above the band gap of 1.05 eV, of which a film 500 nm thick on a mirror, with no reflection at its front, absorbs 41.2. With only the radiative loss of a perfect absorber with that gap, a film's efficiency would be 28.6%. That is as uncertain as the absorption near the edge.", "The shift exceeds the gap that it corrects, so the strength of the absorption near the edge is uncertain. Where that absorption is strong, the index is uncertain too, even at long wavelengths. In a magnet one shift for all transitions is crude, and those within an ion's own shell, which colour many such crystals, are missing.", "The remaining notes are on the crystal's structure and ground state.", "The crystal's relaxation moved far from the starting structure."]}, "run_times": {"this_property": ["HSE06 single point with band energies (10 atoms, 3×3×3 k-mesh, bands at 7 k-points, spin-polarised): 2.2 min on 16 vCPUs (Intel Xeon).", "r²SCAN+U+rVV10 single point with independent-particle optics (10 atoms, 192 k-points, 104 bands, k·p interpolation between the k-points, spin-polarised): 88 s on 16 vCPUs (Intel Xeon).", "r²SCAN+U+rVV10 single point with independent-particle optics (10 atoms, 192 k-points, 1 k-point for the optics, 19 empty bands, spin-polarised): 87 s on 16 vCPUs (Intel Xeon).", "Together these used 82 vCPU-minutes."]}}